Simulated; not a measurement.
{"series": "Responses to fields and strains: ZrO2 with 4 X on cation sites and 2 anion vacancies, in a cell of 32 formula units, as a (111) film at 0% strain", "what_changes": "the element X", "about": "These values are gathered from the members' own records, and the series may have further members that aren't given here. A pair of members is compared in the methods that have both. The methods disagree on it if two put it in opposite orders, each by more than any stated margin, and it's otherwise too close to tell if one is within that margin. Signs are counted likewise. A percentage is null where the mean size is within the margin. Agreement between methods doesn't show that they're right.", "quantities": [{"quantity": "the polar phase's static permittivity normal to the film", "methods_and_checks": ["DFT, for one domain at 0 K, from structures that the learned potential PET-MAD proposed. Each functional has its own relaxations. Against measurements, the static permittivity of stress-free cells in r²SCAN+rVV10 had errors of −31 to +145% (8 values) in HfO2 and its alloys and −11 to +27% (6 values) in ZrO2 and its alloys."], "agreement": {"margin": 0.4, "all methods": {"on_each_pair's_order": {"agree": 9, "disagree": 0, "too_close_to_tell": 1}}, "r²SCAN against r²SCAN+rVV10": {"on_each_pair's_order": {"agree": 9, "disagree": 0, "too_close_to_tell": 1}, "mean_difference": -0.62, "mean_absolute_difference_as_percent_of_the_mean_size": 4.7}, "PBEsol against r²SCAN+rVV10": {"on_each_pair's_order": {"agree": 9, "disagree": 0, "too_close_to_tell": 1}, "mean_difference": 0.82, "mean_absolute_difference_as_percent_of_the_mean_size": 3.5}, "LDA against r²SCAN+rVV10": {"on_each_pair's_order": {"agree": 5, "disagree": 0, "too_close_to_tell": 1}, "mean_difference": 3.05, "mean_absolute_difference_as_percent_of_the_mean_size": 10.2}}}, {"quantity": "the polar phase's e33, in C/m²", "methods_and_checks": ["DFT, for one domain at 0 K, from structures that the learned potential PET-MAD proposed. Each functional has its own relaxations. Signs are for an axis along the polarisation, as counted from the fluorite structure. This quantity wasn't checked against measurements in HfO2 or ZrO2."]}, {"quantity": "the polar phase's d33 with its plane clamped, in pm/V", "methods_and_checks": ["DFT, for one domain at 0 K, from structures that the learned potential PET-MAD proposed. Each functional has its own relaxations. Signs are for an axis along the polarisation, as counted from the fluorite structure. This quantity wasn't checked against measurements in HfO2 or ZrO2."]}, {"quantity": "the tetragonal phase's static permittivity normal to the film, with its fourfold axis at about 55° to the film's normal", "methods_and_checks": ["DFT, for one domain at 0 K, from structures that the learned potential PET-MAD proposed. Each functional has its own relaxations. Against measurements, the static permittivity of stress-free cells in r²SCAN+rVV10 had errors of −31 to +145% (8 values) in HfO2 and its alloys and −11 to +27% (6 values) in ZrO2 and its alloys."]}]}